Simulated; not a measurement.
{"formula": "YScO2S", "space_group": "P4mm", "property": "electric field gradients and quadrupole couplings", "method": {"name": "r²SCAN", "program": "dft", "known_error": "In our tests on 74 crystals, 83 quadrupole couplings of various elements lay typically 10% from the measured ones, and within 25% four times in five, though small ones can be far off."}, "notes": ["The gradients are for atoms at rest. Vzz is the tensor's principal value of largest size. A coupling is the size of eQVzz/h, for the isotope's tabulated quadrupole moment Q (Stone, IAEA, INDC(NDS)-0833, 2021).", "The remaining notes are on the crystal's structure and ground state.", "The gap in r²SCAN is typically 20 to 30% too narrow, by our tests."], "structure": {"cell": {"a": 3.82, "c": 5.832}, "sites": [["Y", "1a", 0, 0, 0], ["Sc", "1b", 0.5, 0.5, 0.3408], ["O", "2c", 0.5, 0, 0.2156], ["S", "1b", 0.5, 0.5, 0.7695]], "relaxed_in": "r²SCAN", "starting_structure": "a calculated one from the Open Quantum Materials Database"}, "values": {"sites": {"Y": {"Vzz_1e21_V_per_m2": 5.44, "asymmetry": 0.0}, "Sc": {"Vzz_1e21_V_per_m2": 3.82, "asymmetry": 0.0, "Vzz_axis": "along c", "isotope": "45Sc", "quadrupole_coupling_size_MHz": 20.3, "highest_NQR_line_MHz": 4.35}, "O": {"Vzz_1e21_V_per_m2": 0.84, "asymmetry": 0.46, "isotope": "17O", "quadrupole_coupling_size_MHz": 0.522, "highest_NQR_line_MHz": 0.151}, "S": {"Vzz_1e21_V_per_m2": -0.64, "asymmetry": 0.0, "isotope": "33S", "quadrupole_coupling_size_MHz": 1.08, "highest_NQR_line_MHz": 0.539}}}, "ground_state": {"method": "r²SCAN", "program": "dft", "energy_above_hull_meV_per_atom": 38, "magnetic_order": "none"}, "run_times": {"this_property": ["r²SCAN single point with electric field gradients (5 atoms, 490 k-points): 7 s on 4 vCPUs (AMD EPYC)."]}}